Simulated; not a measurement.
{"material": "amorphous Ho₂Ti₂O₇ on 4H-SiC", "family": "amorphous insulators on GaN and silicon carbide", "design": {"channel": "4H-SiC", "host": "Ti", "guest": "Ho", "share": 0.5, "nitrogen": 0}, "what": "band alignment of amorphous Ho₂Ti₂O₇ on 4H-SiC(0001)", "method": "The line-up is the mean of 10 stacks in r²SCAN, and the insulator's edges are the median of 6 vibrating cells in dielectric-dependent PBE0. All were quenched with the learned potential PET-MAD. The channel's edges are HSE06's, with spin–orbit coupling. The code is our DFT code, but for the channel's lattice and spin–orbit shift and the permittivity, which are VASP's. The interfaces are abrupt, with no interlayer. A stack has a gap if r²SCAN gives it over 0.3 eV at its one k-point. The others are averaged in, and the barriers are unsound if they are the majority. The optical permittivity is from r²SCAN in VASP.", "check_against_measurements": {"summary": "Barriers for holes were compared with 18 photoemission values from three groups, mostly of simple oxides on GaN. A change of insulator within one group's values was 0.63 eV off, against 1.03 eV for predicting no change, but among the metal oxides alone it was hardly better than predicting no change. Barriers for electrons failed the same check (1.6 eV off, no better than no change), and oxynitrides, the interface's own dipole and the other properties are unchecked.", "properties": {"barrier for holes": {"bar": "missed, with an error in a change of 0.63 eV, where 0.5 was allowed and predicting no change gives 1.03", "least_change_taken_as_resolved": "0.65 eV"}}, "failed": {"barrier for electrons": "an error in a change of 1.63 eV, against a bar of 0.50 and 1.60 for predicting no change"}}, "known_limit": "Against 12 measured cases on GaN and SiC, ten of this method's conduction edges were within about 0.8 eV, as often high as low. MgO's was about 3 eV too low, and that of an oxide of Al and Ti 1.5 eV too high. So a change in the barrier for electrons between insulators was no better than predicting none. Where our DFT code holds a lanthanide's 4f shell in the core, it uses pslibrary's PAW files with an added f projector. That projector was set by agreement with VASP, so a repeat in VASP isn't wholly independent.", "caveats": ["The learned potential treated Ho as Y. DFT has Ho with its 4f shell in the core, so the edges leave out any 4f levels.", "By our own rule, a cell is partly crystallised if its cations' strongest Bragg peak is over half a perfect crystal's. Glassy ones have 0.15 to 0.4 of it, and some lie between.", "The hybrid's gaps of these glasses can miss those of real films by about 2 eV either way. Silica's is 9.9 eV against a measured 8.9 (Afanas'ev and Stesmans, 2000), and MgO's barriers on GaN are 2.3 eV for holes and 0.1 for electrons, against a measured 1.2 and 2.8 (Supardan and colleagues, 2019)."], "percent_of_stacks_with_a_gap": 100.0, "channel_gap_ev": 3.137, "values": {"electron_barrier_ev": -0.034, "hole_barrier_ev": 2.104, "insulator_gap_ev": 5.207, "density_g_cm3": 6.08, "optical_permittivity": 4.228}, "standard_errors_of_sampling": {"electron_barrier_ev": 0.108, "hole_barrier_ev": 0.084, "insulator_gap_ev": 0.123, "density_g_cm3": 0.064, "optical_permittivity": 0.058}, "partly_crystallised_but_counted_with_the_rest": {"stacks": "0 of 10", "cells_of_the_glass": "0 of 6"}, "definitions": "The barrier for holes is the channel's valence edge less the insulator's, and that for electrons is the insulator's conduction edge less the channel's. By our own rule, the glass's valence edge passes over one filled level for every 20 anions, which in oxides usually puts it 0.2 to 0.7 eV under the highest, and with nitrogen can put it further. Its conduction edge passes over up to as many empty levels that are spread over fewer than ten atoms.", "run_times": ["r²SCAN and HSE06 on the channel's crystal in our DFT code (8 atoms): 8 s on 16 vCPUs (Intel Xeon).", "melt, quench and vibrations of the glass with PET-MAD, 6 runs (99 atoms): 982 to 1,122 s each on 4 vCPUs (Intel Xeon).", "r²SCAN relaxation of the glass in our DFT code, 6 runs (99 atoms): 205 to 442 s each on 16 vCPUs (AMD EPYC, Intel Xeon).", "levels of the glass in our DFT code, once with HSE06 and twice with dielectric-dependent PBE0, 6 runs (99 atoms): 241 to 452 s each on 16 vCPUs (AMD EPYC).", "melt and quench of the insulator on the channel with PET-MAD, 10 runs (279 atoms): 628 to 1,791 s each on 16 vCPUs (AMD EPYC, Intel Xeon).", "r²SCAN relaxation of the stack in our DFT code, 10 runs (375 atoms): 253 to 463 s each on 16 vCPUs (AMD EPYC, Intel Xeon)."]}